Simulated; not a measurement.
{"formula": "InAl(BO3)2", "space_group": "R-3", "property": "effective masses", "method": {"name": "r²SCAN without spin–orbit coupling or phonons, as the bare bands' conductivity masses, averaged over each edge's carriers at 300 K", "program": "The DFT code and BoltzTraP2 26.3.1", "known_error": "We have no test on bands as narrow as its holes', whose masses depend strongly on the functional, and whose real carriers often hop as small polarons, while in our tests the electrons' masses of 12 semiconductors were 8% off HSE06's."}, "notes": ["A carrier's mass is the harmonic mean over directions.", "The distance to the next band is the least at one k-point, among the states within 0.1 eV of the edge.", "Coordinates of k are in the reciprocal axes of the conventional cell.", "The remaining notes are on the crystal's structure and ground state.", "The gap in r²SCAN is typically 20 to 30% too narrow, by our tests."], "values": {"electron_mass_mₑ": 0.65, "electron_masses_by_direction_mₑ": {"in the ab plane": 0.57, "along c": 0.89}, "electron_density_of_states_mass_mₑ": 0.64, "effective_density_of_conduction_states_at_300_K_per_cm3": 1.3e+19, "conduction_bottom_at": "Γ", "distance_to_the_next_conduction_band_eV": 2.47, "hole_mass_mₑ": 3.3, "hole_masses_by_direction_mₑ": {"in the ab plane": 2.9, "along c": 4.5}, "hole_density_of_states_mass_mₑ": 8.7, "effective_density_of_valence_states_at_300_K_per_cm3": 6.5e+20, "valence_top_at": "zone-boundary point k = (0.5, 0, 0.5)", "distance_to_the_next_valence_band_eV": 0.0}, "structure": {"cell": {"a": 4.647, "c": 14.637}, "sites": [["In", "3a", 0, 0, 0], ["Al", "3b", 0, 0, 0.5], ["B", "6c", 0, 0, 0.2421], ["O", "18f", 0.0233, 0.387, 0.9103]], "relaxed_in": "r²SCAN", "starting_structure": "a calculated one, made by putting other elements into a structure from the Materials Project or the Crystallography Open Database and relaxing it with the learned potential PET-OMat"}, "ground_state": {"method": "r²SCAN", "program": "dft", "energy_above_hull_meV_per_atom": 0, "magnetic_order": "none"}, "run_times": {"this_property": ["r²SCAN single point with band energies (10 atoms, 100 k-points, bands at 114 k-points): 7 s on 4 vCPUs (AMD EPYC).", "r²SCAN single point with band energies, 4 runs (10 atoms, 100 k-points): from 6 s (bands at 320 k-points) to 8 s (bands at 298 k-points) on 16 vCPUs (AMD EPYC), summing to 28 s.", "BoltzTraP2, band interpolation and Boltzmann transport (10 atoms, 3 bands, 640 irreducible k-points): 15 s on 4 vCPUs (Intel Xeon).", "Together these used 8.9 vCPU-minutes."]}}